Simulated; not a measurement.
{"formula": "SrPtGeO5", "space_group": "C2/c", "property": "Seebeck coefficient against doping and temperature", "of": {"carriers": "holes"}, "method": {"name": "Boltzmann equation at a constant relaxation time, on HSE06's bands with spin–orbit coupling, as our own script fitted them to its levels and r²SCAN's", "program": "The DFT code and BoltzTraP2 26.3.1", "known_error": "In our tests on 16 doped crystals with gaps under 1 eV in r²SCAN, it missed 66 measured coefficients by 20 μV/K in the median, and nine in ten by under 70."}, "notes": ["BoltzTraP2 interpolated the bands from 343 k-points that symmetry leaves distinct, and misses further points near the edges by about 2 meV.", "Each mass is that of one parabolic band with as many holes and the same conductivity or Seebeck coefficient.", "While one sign of carrier conducts, the coefficient depends on how the relaxation time changes with energy, and not on its length. The second set of values has scattering in proportion to the density of states, which in doped crystals missed measurements by more, nearly always falling short, and sometimes had the wrong sign.", "Doping only moves the Fermi level in the static crystal's bands, which is crude at 10²¹ per cm³. Phonon drag and polarons are left out, and whether the crystal can be so doped or so heated isn't calculated."], "caution": "Some of these results are doubtful; see the notes after them.", "structure": {"cell": {"a": 6.787, "b": 9.234, "c": 7.28, "beta": 115.48}, "sites": [["Sr", "4e", 0, 0.3403, 0.25], ["Pt", "4a", 0, 0, 0], ["Ge", "4e", 0, 0.6944, 0.25], ["O", "4e", 0, 0.085, 0.25], ["O", "8f", 0.1033, 0.2029, 0.6077], ["O", "8f", 0.1911, 0.4263, 0.9293]], "relaxed_in": "r²SCAN", "starting_structure": "a calculated one from the Alexandria database"}, "values": {"net_doping_per_cm3": [1e+18, 1e+19, 1e+20, 1e+21], "seebeck_coefficient_microvolt_per_K": {"300 K": [733, 535, 337, 138], "600 K": [775, 576, 378, 174], "900 K": [794, 595, 396, 193]}, "seebeck_coefficient_with_scattering_by_density_of_states_microvolt_per_K": {"300 K": [726, 528, 336, 168], "600 K": [807, 609, 410, 211], "900 K": [829, 631, 432, 228]}, "seebeck_coefficient_by_axis_microvolt_per_K": {"best conducting": {"300 K": [739, 541, 342, 142], "600 K": [778, 580, 381, 177], "900 K": [796, 598, 399, 195]}, "second": {"300 K": [661, 462, 264, 60], "600 K": [700, 501, 302, 93], "900 K": [719, 520, 321, 113]}, "third": {"300 K": [672, 473, 275, 72], "600 K": [710, 512, 313, 106], "900 K": [731, 533, 334, 129]}}, "conductivity_over_relaxation_time_1e18_per_ohm_m_s": {"300 K": [0.014, 0.14, 1.4, 14], "600 K": [0.013, 0.13, 1.3, 13], "900 K": [0.013, 0.13, 1.3, 13]}, "conductivity_over_relaxation_time_by_axis_1e18_per_ohm_m_s": {"best conducting": {"300 K": [0.039, 0.39, 3.9, 39], "600 K": [0.038, 0.38, 3.8, 38], "900 K": [0.038, 0.38, 3.8, 38]}, "second": {"300 K": [0.002, 0.02, 0.19, 1.2], "600 K": [0.0011, 0.011, 0.1, 0.74], "900 K": [0.00073, 0.0072, 0.071, 0.54]}, "third": {"300 K": [0.0014, 0.014, 0.13, 0.88], "600 K": [0.00079, 0.0079, 0.077, 0.59], "900 K": [0.00057, 0.0057, 0.056, 0.45]}}, "fermi_level_below_the_valence_band_top_eV": {"300 K": [-0.16, -0.1, -0.04, 0.04], "600 K": [-0.36, -0.24, -0.12, 0.02], "900 K": [-0.57, -0.39, -0.21, -0.01]}, "conductivity_mass_in_electron_masses": {"300 K": [2.0, 2.0, 2.0, 2.1], "600 K": [2.1, 2.1, 2.1, 2.1], "900 K": [2.2, 2.2, 2.2, 2.2]}, "seebeck_mass_in_electron_masses": {"300 K": [6.4, 6.4, 6.3, 5.4], "600 K": [4.4, 4.4, 4.4, 3.8], "900 K": [3.4, 3.4, 3.4, 3.0]}, "highest_power_factor_over_relaxation_time_1e10_W_per_m_K2_s": {"300 K": 27, "600 K": 40, "900 K": 48}, "doping_at_that_power_factor_per_cm3": {"300 K": 6e+20, "600 K": 9e+20, "900 K": 1e+21}, "seebeck_coefficient_at_that_power_factor_microvolt_per_K": {"300 K": 178, "600 K": 185, "900 K": 193}, "gap_of_these_bands_eV": 1.9}, "ground_state": {"method": "r²SCAN", "program": "dft", "energy_above_hull_meV_per_atom": 34, "magnetic_order": "none"}, "notes_on_the_results": {"notes": ["The bands are r²SCAN's, corrected by a fit to HSE06's own levels at 40 k-points. Near the edges the fit misses a point that is left out of it by about 3 meV, on average.", "The bands have a gap of 1.90 eV, against a gap of 0.61 eV in r²SCAN with spin–orbit coupling.", "Within 0.3 eV of their top, the valence bands have maxima at a point near k = (0, 0.5, 0) (2 valleys). Here k is in the reciprocal axes of the conventional cell. Valleys with a barrier of under 15 meV between them count as one.", "The values without an axis are for grains of all orientations side by side. In so low a symmetry the axes are the conductivity's principal ones, which are found anew at each doping and temperature. It can conduct under 5% as well along the second and along the third as it does at best, so the coefficient there is of little use.", "The highest power factor is sought among the dopings of 10¹⁷ to 10²¹ per cm³ that give the coefficient the carriers' own sign, and leave the Fermi level within 0.5 eV of the gap. At 900 K it is still rising at one of those limits.", "The remaining notes are on the crystal's structure and ground state.", "In our tests on compounds of Rh, Ir, Pd, Pt or Au with oxygen or a halogen, so narrow a gap in r²SCAN was typically 45 to 65% narrower than HSE06's, which may itself be too wide."]}, "run_times": {"this_property": ["r²SCAN+SOC single point with band energies, 8 runs (16 atoms, 100 k-points): from 11 s (bands at 10 k-points) to 64 s (bands at 54 k-points) on 16 vCPUs, summing to 4.8 min.", "Gaussian-process model of a hybrid's correction to the bands, 3 runs: 1 s each on 4 vCPUs (AMD EPYC), summing to 3 s.", "HSE06+SOC single point with band energies, 3 runs (16 atoms, 3×3×3 k-mesh, light settings): from 63 s (bands at 9 k-points) to 3.4 min (bands at 12 k-points) on 16 vCPUs, summing to 6.8 min.", "BoltzTraP2, band interpolation and Boltzmann transport (16 atoms, 5 bands, 343 irreducible k-points): 4 s on 4 vCPUs (AMD EPYC).", "BoltzTraP2, band interpolation and search for valleys (16 atoms, 5 bands, 343 irreducible k-points): 2 s on 4 vCPUs (AMD EPYC).", "Together these used 3.1 vCPU-hours."]}}